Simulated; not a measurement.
{"material": "amorphous Hf₅₇Nb₃₁Al₁₂ oxide", "family": "amorphous high-κ oxides", "design": {"base": "Hf", "second": "Nb", "second_percent": 31, "third": "Al", "third_percent": 12, "fourth": null, "fourth_percent": 0, "nitrogen": 0}, "nominal_atomic_percent": {"Al": 3.88, "Hf": 18.42, "Nb": 10.02, "O": 67.69}, "method": "The learned potential PET-MAD-S 1.6 cooled 6 melts of about 100 atoms (starting temperature 3800 to 4500 K) at 85 to 99 K/ps, with its pressure corrected to DFT's, to 45% of their starting temperature, and then to 300 K in a few ps. r²SCAN+rVV10 then relaxed each glass's atoms and volume at 0 K. Springs kept the hot anions from pairing. So fast a quench leaves more disorder than a real glass has, and the composition may really crystallise or unmix. VASP then calculated the cells in r²SCAN+rVV10 at one k-point, without spin. A cell counts as relaxed if no force is over 0.15 eV/Å. A learned potential proposes how the ions follow a strain or a field, and directions in which it slides are pinned. That can leave one cell's modulus a fifth too high. The moduli are Voigt's averages, an upper bound. Neighbours are counted within 1.32 times the cation's usual distance to its three nearest anions, and their means are over the cations. The mean bond length averages each kind of bond's median. The formation energy is from the elements' crystals and molecules, whose runs had their own cutoff and k-meshes, with no correction. The electrons' responses are plain r²SCAN's. The spectrum is of independent electrons on a finer mesh, with the empty bands raised by HSE06's shift. Tauc's line is fitted where α is 30,000 to 200,000 per cm, and no gap is given where it ends well below the cells' lowest transitions. The index is at 633 nm, from ε∞ in a finite field, with that spectrum's dispersion.", "check_against_measurements": {"summary": "Against measurements on dense films and bulk glasses of oxides and oxynitrides, this method's mean error, and its root-mean-square error in a change, were: density 1% low and 5% (45 cases); Young's modulus 18% low and 21% (29 cases); index 1% high and 3% (34 cases); dielectric constant κ 3% low and 37% (76 cases); Tauc gap 13% low and 23% (31 cases, and 1 with no value). Over amorphous materials of all sorts, they were 1% high and 2% for 50 bond lengths, and 1% high and 13% for 53 coordination numbers. No formation energy or thermal conductivity was compared.", "properties": {"density": {"bar": "met", "least_change_taken_as_resolved": "12%"}, "Young's modulus": {"bar": "missed, with an error in a change of 21% (23% among films), against a bar of 11% and 64% for predicting no change", "least_change_taken_as_resolved": "26%"}, "refractive index": {"bar": "missed, with an error in a change of 4.1% among films, against a bar of 3.5% and 19% for predicting no change", "least_change_taken_as_resolved": "7%"}, "dielectric constant κ": {"bar": "missed, with an error in a change of 37% (45% among films), against a bar of 15% and 90% for predicting no change", "least_change_taken_as_resolved": "57%"}, "Tauc gap": {"bar": "missed, with an error in a change of 23%, against a bar of 9% and 39% for predicting no change", "least_change_taken_as_resolved": "26%"}, "mean bond length": {"bar": "missed, with an error in a change of 2.7% among films, against a bar of 2% and 22% for predicting no change", "least_change_taken_as_resolved": "4%"}, "mean coordination number": {"bar": "missed, with an error in a change of 13% (15% among films), against a bar of 10% and 69% for predicting no change", "least_change_taken_as_resolved": "17%"}}}, "density_g_per_cm3": {"mean": 7.17, "standard_error": 0.087, "cells": 6}, "youngs_modulus_gpa": {"mean": 122.336, "standard_error": 6.01, "cells": 6}, "refractive_index": {"mean": 2.102, "standard_error": 0.024, "cells": 4}, "static_dielectric_constant": {"mean": 18.052, "standard_error": 1.274, "cells": 4}, "tauc_gap_ev": {"mean": 4.429, "standard_error": 0.119, "cells": 4}, "mean_coordination": {"mean": 6.067, "standard_error": 0.073, "cells": 6}, "mean_bond_length_angstrom": {"mean": 2.044, "standard_error": 0.004, "cells": 6}, "formation_energy_ev_per_atom": {"mean": -3.366, "standard_error": 0.002, "cells": 6}, "reuss_lower_bound_on_youngs_modulus_gpa": 106.801, "neighbours": {"Al": {"O": {"number": 4.792, "median_distance_angstrom": 1.823}}, "Hf": {"O": {"number": 6.459, "median_distance_angstrom": 2.106}}, "Nb": {"O": {"number": 5.85, "median_distance_angstrom": 1.989}}, "O": {"Al": {"number": 0.282, "median_distance_angstrom": 1.823}, "Hf": {"number": 1.757, "median_distance_angstrom": 2.106}, "Nb": {"number": 0.86, "median_distance_angstrom": 1.989}}}, "spectrum": {"note": "Near and below the gap it includes the defect states that so fast a quench leaves.", "photon_energy_ev": [3.4, 3.9, 4.4, 4.9, 5.4, 5.9, 6.4, 6.9, 7.4], "epsilon_2": [0.0, 0.0, 0.064, 0.355, 1.296, 2.407, 3.353, 3.806, 4.297]}, "notes_on_the_results": {"remarks": ["HSE06's highest filled and lowest empty levels at Γ, which may be a defect's, lie 4.43, 4.58, 4.04, 4.07 eV apart in the cells. It puts the six levels on each side of the gap 1.11 eV further apart, on average, than r²SCAN does.", "Tauc's line is fitted to the cells' mean r²SCAN spectrum of independent electrons, raised by that much, where α is 30,000 to 200,000 cm⁻¹. α first reaches 10,000 cm⁻¹ at 4.55 eV and 100,000 cm⁻¹ at 5.25 eV.", "The cells' own indices are 2.134, 2.028, 2.117, 2.126, and those cells' mean density is 7.167 g/cm³."]}, "run_times": ["melt and quench on the learned potential PET-MAD-S 1.6 (with VASP's single points, to correct its pressure), 6 runs (99 to 102 atoms): 3,178 to 6,765 s each on 4 vCPUs (AMD EPYC, Intel Xeon).", "r²SCAN+rVV10 relaxation in VASP, 6 runs (99 to 102 atoms): 360 to 1,223 s each on 16 vCPUs (AMD EPYC, Intel Xeon).", "r²SCAN response to a field in VASP, 4 runs (99 to 102 atoms): 1,282 to 2,231 s each on 16 vCPUs (Intel Xeon).", "r²SCAN+rVV10 force constants in VASP, 4 runs (99 to 102 atoms): 625 to 1,077 s each on 16 vCPUs (AMD EPYC, Intel Xeon).", "r²SCAN+rVV10 elastic constants in VASP, 6 runs (99 to 102 atoms): 663 to 1,645 s each on 16 vCPUs (AMD EPYC, Intel Xeon).", "HSE06 levels in VASP, 4 runs (99 to 102 atoms): 174 to 267 s each on 16 vCPUs (AMD EPYC, Intel Xeon).", "r²SCAN optical spectrum in VASP, 4 runs (99 to 102 atoms): 527 to 851 s each on 16 vCPUs (Intel Xeon)."]}